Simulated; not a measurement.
{"formula": "Hg2HfCl5", "space_group": "P-1", "property": "Bader charges", "method": {"name": "r²SCAN+rVV10, with Bader's analysis of the density", "program": "our DFT code", "known_error": "In our tests on over 100 crystals, our DFT code's and VASP's mean charges of an element differed by 0.01 e in the median, and by about 0.3 e at most, in perchlorates, where our DFT code's match a calculation with all the electrons."}, "notes": ["Sites are numbered by element in the order of the structure's list, and are given only where an element's atoms differ by 0.05 e or more.", "A Bader charge is not an oxidation state: in a salt it's usually smaller, and in an alloy it also counts how the atoms share the space.", "Our own script averages the atoms' charges, and gives any maximum of the density on a bond between two like atoms of a non-metal or metalloid to those atoms.", "Electrons between the atoms, as in an electride, count as an atom's unless the density has a maximum there.", "The values leave out spin–orbit coupling."], "structure": {"cell": {"a": 5.072, "b": 6.236, "c": 8.254, "alpha": 97.87, "beta": 104.19, "gamma": 113.93}, "sites": [["Hg", "2i", 0.255, 0.4768, 0.5473], ["Hf", "1a", 0, 0, 0], ["Cl", "1d", 0.5, 0, 0], ["Cl", "2i", 0.0895, 0.9427, 0.2907], ["Cl", "2i", 0.266, 0.4334, 0.1244]], "relaxed_in": "r²SCAN+rVV10", "starting_structure": "a calculated one from the Alexandria database"}, "values": {"mean_charges_e": {"Hg": 0.36, "Hf": 2.49, "Cl": -0.64}, "charges_of_unlike_sites_e": {"Cl1": -0.68, "Cl2": -0.65, "Cl3": -0.62}, "mean_basin_volumes_Å3": {"Hg": 29.6, "Hf": 11.6, "Cl": 29.9}}, "ground_state": {"method": "r²SCAN+rVV10", "program": "our DFT code", "energy_above_hull_meV_per_atom": 82, "magnetic_order": "none"}, "notes_on_the_results": {"notes": ["The remaining notes are on the crystal's structure and ground state.", "The crystal's relaxation began in space group P1 with 8 atoms in the primitive cell, and ended within 0.03 Å of the higher symmetry of space group P-1."]}, "run_times": {"this_property": ["Our DFT code, r²SCAN+rVV10 single point with Bader charges (8 atoms, 400 k-points): 28 s on 16 vCPUs (Intel Xeon)."]}}